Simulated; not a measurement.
{"formula": "NbC", "space_group": "Fm-3m", "property": "the elastic constants, and the bulk, shear and Young's moduli", "method": {"name": "small strains, starting from the crystal as relaxed in vdW-DF2", "program": "VASP 6.6.1", "run_in": "vdW-DF2", "as_run": ["VASP strained the relaxed crystal, in vdW-DF2."], "in_general": "The cell is strained slightly along each independent direction, its atoms are relaxed, and the elastic constants are read from the stresses, in the ground state's own method and magnetic order. The moduli are Hill's means for a dense polycrystal at 0 K. They say how a perfect crystal gives at first, and nothing of when it yields or breaks. Our DFT code, VASP or ABINIT gives the forces and stresses, and our own scripts fit the constants to them. Outside our DFT code they also relax the atoms, and they correct VASP's stress for its cutoff."}, "notes": ["VASP strained the relaxed crystal, in vdW-DF2."], "structure": {"cell": {"a": 4.569}, "sites": [["Nb", "4a", 0, 0, 0], ["C", "4b", 0.5, 0.5, 0.5]], "relaxed_in": "vdW-DF2", "starting_structure": "a measured one from the Crystallography Open Database"}, "values": {"bulk_modulus_in_GPa": 259, "shear_modulus_in_GPa": 176, "Young's_modulus_in_GPa": 431}, "notes_on_the_results": {"notes": ["Elastic constants in GPa (atoms relaxed under strains of about 2%): C₁₁ = 548, C₁₂ = 115, C₄₄ = 153.", "A polycrystal, by Hill's mean: bulk modulus 259 GPa, shear modulus 176 GPa, Young's modulus 431 GPa, Poisson's ratio 0.22."]}, "run_times": {"this_calculation": ["The learned potential PET-OMat, finite-difference Hessian to precondition DFT's relaxation, 2 runs (2 atoms): 1 s each on 4 vCPUs (AMD EPYC).", "VASP, vdW-DF2 relaxation in a fixed cell for the elastic constants, 2 runs (2 atoms, 25×25×25 k-mesh, 1 step): 1.7 to 2.1 min each on 16 vCPUs (AMD EPYC).", "Together these used 61 vCPU-minutes."]}}